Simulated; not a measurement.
{"material": "Im-3m Ta(110) on P6₃/mmc Mg(0001)", "family": "joints between two conductors", "design": {"substrate": "Mg", "film": "Ta", "fit": 1}, "method": "One abrupt interface between two stoichiometric slabs in vacuum, at 0 K, with the film strained to the substrate. Indices are on the axes of each space group's standard setting. Each crystal was relaxed beforehand in r²SCAN+rVV10 in VASP. The learned potential PET-MAD ranked its faces and endings, and with D3 chose the arrangement, and but for magnetic metals and some other magnets set the film's thinning and inner displacements and each slab's far face, which DFT holds as they are. r²SCAN+rVV10 in our DFT code (PAW, 480 eV, dipole correction) relaxed up to 6 Å on each side of the interface, and the same atoms of each slab alone, for up to three pairs of endings. The values are those of the pair with the highest work of separation less the cost of its two cuts, which is the potential's less what the bare slabs gain in DFT.", "check_against_measurements": {"summary": "The works were compared with published values for 30 pairs. The 6 pairs of solid elements, whose values rest on estimated surface energies, were 0.27 J/m² off (root mean square), but the 24 of a metal on a carbide, nitride or boride, mostly measured as liquid drops and then raised by 28% (the median by which the solid metals' calculated surface energies exceed their liquids' measured surface tensions), were 1.3 J/m² too high on average, and their differences hardly beat predicting none (1.15 against 1.26 J/m²). The work functions of 41 faces, nearly all of elements, were 0.31 eV off, and 0.11 eV too low on average. Works between other compounds, and the distance, are unchecked. About a fifth of the library was added after this comparison: most of its magnets, ordered alloys and semimetals, every crystal of over 24 atoms, and those with Pr, Nd or a noble gas.", "properties": {"work of separation": {"bar": "missed, with an error in a change of 1.18 J/m², against a bar of 0.45 and 1.44 for predicting no change", "least_change_taken_as_resolved": "1.45 J/m²"}, "contact potential": {"bar": "missed, with an error in a change of 0.41 eV, against a bar of 0.30 and 0.82 for predicting no change", "least_change_taken_as_resolved": "0.45 eV"}}}, "warnings": ["Nothing tests how far the two crystals would react in time, or whether this interface could be grown. Other faces, endings or oxygen contents can give very different values."], "substrate": {"formula": "Mg", "space_group": "P6_3/mmc", "lattice_lengths_A": [3.142, 3.142, 5.236], "face": "(0001)", "cells_in_the_ending": 1, "outer_planes_before_relaxing": "Mg, Mg at 2.6 Å", "bare_work_function_eV": 3.91}, "film": {"formula": "Ta", "space_group": "Im-3m", "lattice_lengths_A": [3.294, 3.294, 3.294], "face": "(110)", "cells_in_the_ending": 1, "outer_planes_before_relaxing": "Ta, Ta at 2.3 Å", "note": "The lattice lengths are the unstrained crystal's, and the bare levels the strained film's.", "bare_work_function_eV": 4.93}, "fit": "10 cells of Ta(110) on 9 of Mg(0001), with [1-13] along [1-100], in 76.9 Å² and 95 atoms; the film is strained by +1.2% and −0.9% in the plane and −0.1% along its normal", "values": {"work_of_separation_J_per_m2": 2.75, "shortest_distance_across_A": 2.95, "contact_potential_eV": 1.02}, "standard_errors": {}, "definitions": {"work_of_separation_J_per_m2": "The energy to part the interface into two relaxed slabs, with the film still strained.", "shortest_distance_across_A": "The shortest distance between an atom of the substrate and one of the film.", "contact_potential_eV": "The film's work function less the substrate's, on the bare faces that join."}, "search": ["the learned potential PET-MAD, with D3's dispersion, relaxed 32 placings, and has a work of separation of 2.95 J/m² for this one", "Mg ends, before relaxing and in one cell of its face, in Mg, Mg at 2.6 Å"], "other_endings": [], "bonding": "shortest distance across 2.95 Å (Ta–Mg, the film's atom first); contacts within 1.17 times their covalent radii and 0.7 Å of both atoms' shortest: Ta–Mg 37.7 per nm² at 2.95–3.54 Å", "structure": {"cell_A": [[0.0, 5.442, 0.0], [-14.138, -2.721, 0.0], [0.0, 0.0, 35.84]], "symbols": "Mg Mg Mg Mg Mg Mg Mg Mg Mg Mg Mg Mg Mg Mg Mg Mg Mg Mg Mg Mg Mg Mg Mg Mg Mg Mg Mg Mg Mg Mg Mg Mg Mg Mg Mg Mg Mg Mg Mg Mg Mg Mg Mg Mg Mg Ta Ta Ta Ta Ta Ta Ta Ta Ta Ta Ta Ta Ta Ta Ta Ta Ta Ta Ta Ta Ta Ta Ta Ta Ta Ta Ta Ta Ta Ta Ta Ta Ta Ta Ta Ta Ta Ta Ta Ta Ta Ta Ta Ta Ta Ta Ta Ta Ta Ta", "substrate_atoms": 45, "positions_from_the_learned_potential_A": [[-11.0, 0.91, 6.9], [-12.57, 1.81, 9.52], [-11.0, 0.91, 12.11], [-12.57, 1.85, 14.7], [-11.0, 1.22, 17.29], [-7.85, 0.91, 6.9], [-9.42, 1.81, 9.52], [-7.85, 0.91, 12.11], [-9.41, 1.88, 14.71], [-7.89, 0.98, 17.28], [-9.43, -1.81, 6.9], [-10.99, -0.91, 9.52], [-9.43, -1.81, 12.11], [-10.98, -0.84, 14.7], [-9.44, -1.6, 17.29], [-4.71, 0.91, 6.9], [-6.28, 1.81, 9.52], [-4.71, 0.91, 12.11], [-6.27, 1.8, 14.7], [-4.8, 0.7, 17.28], [-6.28, 3.63, 6.9], [-7.85, -0.91, 9.52], [-6.28, 3.63, 12.11], [-7.83, -0.87, 14.7], [-6.35, 3.55, 17.28], [-1.57, 0.91, 6.9], [-3.14, 1.81, 9.52], [-1.57, 0.91, 12.11], [-3.16, 1.75, 14.67], [-1.7, 0.7, 17.23], [-3.14, 3.63, 6.9], [-4.71, 4.53, 9.52], [-3.14, 3.63, 12.11], [-4.71, 4.49, 14.69], [-3.25, 3.35, 17.27], [-12.57, -1.81, 6.9], [-14.14, -0.91, 9.52], [-12.57, -1.81, 12.11], [-0.03, 1.79, 14.69], [-12.55, -1.53, 17.26], [-14.14, 0.91, 6.9], [-1.57, 4.53, 9.52], [0.0, 3.63, 12.11], [-1.6, 4.48, 14.66], [-0.06, 3.67, 17.21], [-0.08, 0.89, 28.94], [-0.79, 2.39, 26.74], [-0.09, 0.89, 24.38], [-0.8, 2.4, 22.02], [-0.08, 0.9, 19.72], [-2.91, 1.44, 28.94], [-3.62, 2.93, 26.74], [-2.92, 1.43, 24.38], [-3.62, 2.96, 22.04], [-2.94, 1.51, 19.75], [-1.49, 3.88, 28.94], [-2.21, -0.06, 26.74], [-1.5, 3.88, 24.38], [-2.21, -0.04, 22.03], [-1.52, 3.96, 19.73], [-7.15, -0.47, 28.94], [-7.86, 1.03, 26.74], [-7.16, -0.47, 24.38], [-7.87, 1.02, 22.04], [-7.16, -0.48, 19.75], [-5.74, 1.98, 28.94], [-6.45, 3.48, 26.74], [-5.75, 1.98, 24.38], [-6.45, 3.48, 22.04], [-5.76, 2.0, 19.75], [-4.32, 4.43, 28.94], [-5.04, 0.48, 26.74], [-4.33, 4.43, 24.38], [-5.04, 0.5, 22.04], [-4.36, 4.48, 19.75], [-9.98, 0.08, 28.94], [-10.69, 1.57, 26.74], [-9.99, 0.07, 24.38], [-10.7, 1.55, 22.04], [-9.96, 0.03, 19.76], [-8.56, 2.52, 28.94], [-9.28, -1.42, 26.74], [-8.57, 2.52, 24.38], [-9.28, -1.44, 22.04], [-8.56, 2.49, 19.75], [-12.81, 0.62, 28.94], [-13.52, 2.12, 26.74], [-12.81, 0.62, 24.38], [-13.53, 2.12, 22.02], [-12.79, 0.58, 19.74], [-11.39, 3.07, 28.94], [-12.1, -0.88, 26.74], [-11.4, 3.07, 24.38], [-12.11, -0.89, 22.03], [-11.37, 3.01, 19.77]], "relaxed_positions_A": [[-11.0, 0.91, 6.9], [-12.57, 1.81, 9.52], [-11.0, 0.91, 12.11], [-12.56, 1.84, 14.69], [-10.99, 1.2, 17.29], [-7.85, 0.91, 6.9], [-9.42, 1.81, 9.52], [-7.85, 0.91, 12.11], [-9.39, 1.88, 14.69], [-7.88, 0.98, 17.29], [-9.43, -1.81, 6.9], [-10.99, -0.91, 9.52], [-9.43, -1.81, 12.11], [-10.97, -0.84, 14.69], [-9.43, -1.61, 17.3], [-4.71, 0.91, 6.9], [-6.28, 1.81, 9.52], [-4.71, 0.91, 12.11], [-6.26, 1.81, 14.69], [-4.79, 0.72, 17.29], [-6.28, 3.63, 6.9], [-7.85, -0.91, 9.52], [-6.28, 3.63, 12.11], [-7.82, -0.87, 14.69], [-6.33, 3.56, 17.29], [-1.57, 0.91, 6.9], [-3.14, 1.81, 9.52], [-1.57, 0.91, 12.11], [-3.15, 1.74, 14.66], [-1.7, 0.7, 17.23], [-3.14, 3.63, 6.9], [-4.71, 4.53, 9.52], [-3.14, 3.63, 12.11], [-4.7, 4.49, 14.68], [-3.24, 3.37, 17.27], [-12.57, -1.81, 6.9], [-14.14, -0.91, 9.52], [-12.57, -1.81, 12.11], [-0.02, 1.78, 14.68], [-12.55, -1.55, 17.26], [-14.14, 0.91, 6.9], [-1.57, 4.53, 9.52], [0.0, 3.63, 12.11], [-1.59, 4.47, 14.65], [-0.06, 3.66, 17.21], [-0.08, 0.9, 28.94], [-0.8, 2.39, 26.74], [-0.09, 0.89, 24.38], [-0.81, 2.41, 22.06], [-0.09, 0.92, 19.76], [-2.91, 1.44, 28.94], [-3.62, 2.94, 26.74], [-2.92, 1.44, 24.38], [-3.63, 2.97, 22.07], [-2.96, 1.52, 19.78], [-1.5, 3.89, 28.94], [-2.21, -0.06, 26.74], [-1.51, 3.89, 24.38], [-2.22, -0.03, 22.06], [-1.54, 3.98, 19.77], [-7.15, -0.46, 28.94], [-7.86, 1.03, 26.74], [-7.16, -0.47, 24.38], [-7.87, 1.01, 22.09], [-7.18, -0.49, 19.8], [-5.74, 1.98, 28.94], [-6.45, 3.48, 26.74], [-5.75, 1.98, 24.38], [-6.45, 3.48, 22.08], [-5.78, 1.99, 19.79], [-4.32, 4.43, 28.94], [-5.04, 0.49, 26.74], [-4.33, 4.43, 24.38], [-5.04, 0.5, 22.08], [-4.37, 4.47, 19.79], [-9.98, 0.08, 28.94], [-10.69, 1.58, 26.74], [-9.99, 0.08, 24.38], [-10.7, 1.54, 22.08], [-9.97, 0.02, 19.81], [-8.57, 2.53, 28.94], [-9.28, -1.42, 26.74], [-8.58, 2.53, 24.38], [-9.28, -1.45, 22.09], [-8.57, 2.48, 19.8], [-12.81, 0.62, 28.94], [-13.52, 2.12, 26.74], [-12.82, 0.62, 24.38], [-13.53, 2.12, 22.06], [-12.79, 0.58, 19.78], [-11.39, 3.07, 28.94], [-12.11, -0.87, 26.74], [-11.4, 3.07, 24.38], [-12.12, -0.9, 22.07], [-11.37, 3.01, 19.81]], "largest_force_eV_per_A": 0.018}, "run_times": ["structure search with the learned potential PET-MAD and D3 (95 atoms): 80 s on 16 vCPUs (AMD EPYC).", "r²SCAN+rVV10 relaxation of a slab in our DFT code, 3 runs (45 to 95 atoms): 21 to 256 s each on 16 vCPUs (AMD EPYC, Intel Xeon).", "r²SCAN+rVV10 single point of a slab in our DFT code, 3 runs (45 to 95 atoms): 28 to 153 s each on 16 vCPUs (AMD EPYC, Intel Xeon)."]}